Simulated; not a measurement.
{"formula": "K2Hg3Sn2S8", "space_group": "Aea2", "property": "the gap and the moments in HISS, a hybrid with two range separations", "method": {"name": "a middle-range hybrid, starting from the crystal as relaxed in r²SCAN+rVV10", "program": "dft", "run_in": "HISS", "in_general": "HISS has exact exchange only at middle range (Lucero et al., 2012). Spin–orbit coupling and zero-point motion are left out. Allowing for those, in our tests it usually beat HSE06 in main-group semiconductors above 1.5 eV (tetrahedral ones mostly within 0.3), copper and silver halides, and wide-gap ionic crystals, though there it stays too narrow. Narrower gaps were too wide, and transition-metal oxides' by up to 3 eV. The DFT code gives the levels and the moments, and our own scripts find the band edges among them.", "caveats": ["The authors of HISS fitted its three parameters partly to the band gaps of a small set of solids, and this crystal may have been among them."]}, "notes": ["The DFT code calculated the crystal as relaxed in r²SCAN+rVV10, with no atom moved, in HISS, which has exact exchange only at middle range, on PBE: at most 36%, where two electrons are 0.8 Å apart, and none where they meet or are far apart."], "values": {"band_gap_by_HISS_in_eV": 2.55, "excess_of_the_least_direct_gap_over_the_band_gap_by_HISS_in_eV": 0.81}, "structure": {"cell": {"a": 19.596, "b": 9.959, "c": 8.32}, "sites": [["K", "8b", 0.1203, 0.213, 0], ["Hg", "4a", 0, 0, 0.3497], ["Hg", "8b", 0.2448, 0.4648, 0.1837], ["Sn", "8b", 0.1315, 0.2188, 0.5017], ["S", "8b", 0.0275, 0.2308, 0.3432], ["S", "8b", 0.124, 0.0163, 0.6608], ["S", "8b", 0.1331, 0.4212, 0.6614], ["S", "8b", 0.2308, 0.2158, 0.343]], "relaxed_in": "r²SCAN+rVV10", "starting_structure": "a measured one from the Crystallography Open Database"}, "notes_on_the_results": {"notes": ["Band gap (HISS): 2.55 eV, indirect, from the zone-boundary point k = (0, 1, 0) to Γ. The least direct gap is 3.37 eV, at Γ. r²SCAN+rVV10's own gap is 1.55 eV, and its least direct gap is 2.23 eV. Here k is in the reciprocal axes of the conventional cell."]}, "run_times": {"this_calculation": ["HISS single point with band energies (30 atoms, 16 k-points, bands at 4 k-points): 4.9 min on 32 vCPUs (AMD EPYC)."]}}